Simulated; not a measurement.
{"formula": "LaTe3", "space_group": "Cmcm", "property": "relaxed structure and ground state", "method": {"name": "AM05", "program": "VASP 6.6.1", "in_general": "The crystal is relaxed with density functional theory in VASP, a plane-wave PAW code, using AM05, a GGA functional, with spin. DFT starts from a learned potential's guess (PET-MAD or PET-OMat) where that lies near the starting structure, and from the starting structure too where the guess goes far. A few collinear magnetic orders are tried wherever a moment survives, and the relaxation keeps the starting symmetry unless such an order lowers it. All this is at 0 K, for perfectly ordered crystals, without zero-point energy, spin–orbit coupling, a Hubbard U or long-range dispersion forces. VASP gives the energies, forces and stresses, and our own optimiser moves the atoms and the cell, with the stress corrected for the finite cutoff."}, "structure": {"cell": {"a": 4.365, "b": 27.508, "c": 4.364}, "sites": [["La", "4c", 0, 0.1727, 0.25], ["Te", "4c", 0, 0.2938, 0.25], ["Te", "4c", 0, 0.5787, 0.25], ["Te", "4c", 0, 0.9214, 0.25]], "relaxed_in": "AM05", "starting_structure": "a calculated one from the Materials Project", "before_relaxation": {"space_group": "Cmcm", "cell": {"a": 4.428, "b": 27.172, "c": 4.431}, "sites": [["La", "4c", 0, 0.1705, 0.25], ["Te", "4c", 0, 0.295, 0.25], ["Te", "4c", 0, 0.5734, 0.25], ["Te", "4c", 0, 0.9265, 0.25]]}}, "values": {"volume_Å3_per_atom": 32.74, "density_g_per_cm3": 6.61, "formation_energy_eV_per_atom": -1.083, "band_gap_eV": 0.0, "magnetic_order": "none"}, "notes_on_the_results": {"notes": ["Relaxed LaTe₃: space group Cmcm, 8 atoms in the primitive cell, 32.74 Å³ per atom, 6.61 g/cm³", "Neighbours: La has 9 Te (4 at 3.22, 1 at 3.33 and 4 at 3.39 Å). Te1 has 5 La (4 at 3.22 and 1 at 3.33 Å). Te2 has 4 Te at 3.09 Å and 2 La at 3.39 Å. Te3 has 4 Te at 3.09 Å and 2 La at 3.39 Å.", "The strongest bonds, judged by their lengths, form layers, and the shortest contact between those is Te–Te at 4.85 Å.", "Formation energy: −1.083 eV per atom, from double hcp La (space group P6_3/mmc) and trigonal Te (space group P3_121).", "Magnetism: no moments. No lower state came from starting with parallel spins.", "Band gap (AM05): none, so it is a metal. The density of states at the Fermi level, averaged over about 0.1 eV, is 0.22 per eV per atom."]}, "run_times": {"this_calculation": ["VASP, AM05 single point, 3 runs (8 atoms, light settings): from 32 s (20 k-points, spin-polarised) to 2.4 min (96 k-points, spin-polarised) on 16 vCPUs, summing to 3.5 min.", "The learned potential PET-OMat, finite-difference Hessian to precondition DFT's relaxation, 2 runs (8 atoms): 7 to 14 s each on 4 vCPUs.", "VASP, AM05 relaxation, 2 runs (8 atoms): 7.8 min (96 k-points, 8 steps) and 8.9 min (243 k-points, 5 steps) on 16 vCPUs (Intel Xeon).", "VASP, AM05 single point with band energies (8 atoms, 243 k-points, bands at 102 k-points): 1.9 min on 16 vCPUs (Intel Xeon).", "Together these used 5.9 vCPU-hours."]}}